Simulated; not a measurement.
{"formula": "ScInS2", "space_group": "R-3m", "property": "band gap", "method": {"name": "HSE06, without phonons or spin–orbit coupling, but for the values that name the coupling", "program": "dft"}, "notes": ["Coordinates of k are in the reciprocal axes of the conventional cell."], "caution": "The crystal's structure or ground state is in some doubt; see the notes after the results.", "values": {"band_gap_eV": 0.83, "gap_type": "indirect", "valence_top_at": "zone-boundary point k = (0, 0, 1.5)", "conduction_bottom_at": "zone-boundary point k = (0, 0.5, 1)", "least_direct_gap_eV": 2.18, "least_direct_gap_at": "zone-boundary point k = (0.5, 0, 0.5)", "band_gap_with_spin_orbit_eV": 0.82}, "structure": {"cell": {"a": 3.753, "c": 22.289}, "sites": [["Sc", "3a", 0, 0, 0], ["In", "3b", 0, 0, 0.5], ["S", "6c", 0, 0, 0.2691]], "relaxed_in": "r²SCAN", "starting_structure": "a calculated one from the Alexandria database"}, "ground_state": {"method": "r²SCAN", "program": "dft", "energy_above_hull_meV_per_atom": 49, "band_gap_eV": 0.62, "magnetic_order": "none"}, "notes_on_the_results": {"notes": ["The gap with spin–orbit coupling is HSE06's, less the 0.01 eV that the coupling takes from the gap in r²SCAN on this structure.", "The remaining notes are on the crystal's structure and ground state.", "Another structure of this formula, one built by analogy with a form of TlScS₂, in space group P6_3/mmc, lies 7 meV per atom below the crystal."], "on_the_method": {"known_error": "In our tests on 27 semiconductors to which it gave under 1 eV, HSE06 missed the measured gap by 0.2 eV on average."}}, "run_times": {"this_property": ["HSE06 single point with band energies (4 atoms, 196 k-points, bands at 2 k-points): 11 s on 16 vCPUs (AMD EPYC).", "r²SCAN+SOC single point with band energies (4 atoms, 196 k-points, with a search for the band edges over many further k-points): 5 s on 16 vCPUs (AMD EPYC).", "Together these used 4.3 vCPU-minutes.", "Of these, the runs added for a study of the band edges with spin–orbit coupling (methods run: r²SCAN+SOC) used 80 vCPU-seconds.", "A calculation may also rest on runs that weren't added for it."]}}